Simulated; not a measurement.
{"formula": "Y2CoZn16", "space_group": "R3m", "property": "relaxed structure and formation energy", "method": {"name": "r²SCAN", "program": "dft", "known_error": "On magnetic metals in our tests, it missed measured formation enthalpies by 0.08 eV per atom and volumes by 2% on average. Its competing phases and elements may have used any of our builds. Put on one zero, their energies agreed within 0.13 meV per atom in nine of ten, but about one magnetic run in fifty ended in another state."}, "notes": ["A learned potential took the relaxation's first steps, and DFT finished it. No distortion of lower symmetry was looked for, except any that an order of spins or orbitals brings, so the crystal may be unstable against one.", "The hull is built from a list of measured and predicted phases of these elements, in the same method. Most of those were relaxed by a learned potential and then loosely by DFT, which in a few left the potential's cell as it was.", "In our tests the cohesive energies of 22 transition metals missed by 0.4 eV per atom on average, and a compound carries its elements' errors in proportion.", "The states at the Fermi level are averaged over about 0.1 eV.", "A label such as Y1 counts that element's sites, in the structure's order.", "The formation energy is relative to hcp Y (ferromagnetic in r²SCAN, unlike the real metal; the moments lower that metal by about 40 meV per Y atom), ferromagnetic fcc Co (lower in r²SCAN than its usual form) and hcp Zn.", "Our list of phases has no other structure of this formula, so none was compared.", "r²SCAN puts the magnetic metals Cr, Fe and Co too low in energy beside many of their compounds, so one that has been made can seem unstable, most of all where that element is among its competing phases. In our tests, the formation energies of CoSb, Co₂P, Zr₂Co, HfCo₂, FeGe, FeSi and Cr₃Si lay about 0.1 to 0.2 eV per atom above measured ones, but those of Pt's alloys with Cr or Fe (CrPt₃, FePt, FePt₃ and Fe₃Pt) lay about as far below.", "r²SCAN can give a metal moments that are too large, or that the real one lacks, and can choose the wrong order."], "values": {"formation_energy_eV_per_atom": -0.249, "energy_above_hull_meV_per_atom": 26, "cohesive_energy_eV_per_atom": 2.17, "band_gap_eV": 0.0, "states_at_fermi_level_per_eV_per_atom": 0.33, "unenhanced_sommerfeld_coefficient_mJ_per_K2_per_mol_of_atoms": 0.78, "density_g_per_cm3": 7.32, "volume_Å3_per_atom": 15.32, "magnetic_order": "antiferromagnetic", "kind_of_order_is_decided_in_this_method": true, "net_moment_μB_per_formula_unit": 0.0, "dimensions_of_bonding": 3, "is_polar": true, "nearest_neighbours_Å": {"Zn–Zn": 2.52, "Co–Zn": 2.53, "Y–Co": 3.04, "Y–Zn": 3.07}, "neighbours": {"Y1": "19 Zn at 3.07 to 3.44 Å", "Y2": "1 Co at 3.04 Å and 18 Zn at 3.15 to 3.45 Å", "Co": "13 Zn at 2.53 to 2.85 Å and 1 Y at 3.04 Å", "Zn1": "1 Co at 2.53 Å, 12 Zn (3 at 2.77, 3 at 2.82 and 6 at 2.87 Å) and 1 Y at 3.07 Å", "Zn2": "9 Zn at 2.52 to 2.77 Å, 1 Co at 2.63 Å and 2 Y at 3.25 and 3.44 Å [icosahedron]", "Zn3": "8 Zn at 2.53 to 2.71 Å, 1 Co at 2.81 Å and 3 Y (1 at 3.16, 1 at 3.23 and 1 at 3.45 Å)", "Zn4": "9 Zn at 2.53 to 2.82 Å and 3 Y (1 at 3.18, 1 at 3.30 and 1 at 3.38 Å) [distorted icosahedron]", "Zn5": "9 Zn at 2.52 to 2.87 Å, 1 Co at 2.85 Å and 2 Y at 3.15 Å [distorted icosahedron]"}, "lowest_mixture_of_other_formulas": [{"formula": "Y2Zn17", "space_group": "R-3m", "share_of_atoms": 0.571, "formation_energy_eV_per_atom": -0.283, "structure_is_from": "the Materials Project"}, {"formula": "Y3Zn22", "space_group": "I4_1/amd", "share_of_atoms": 0.376, "formation_energy_eV_per_atom": -0.3, "structure_is_by_analogy": true}, {"formula": "Co", "share_of_atoms": 0.053}], "energy_above_that_mixture_meV_per_atom": 26}, "structure": {"cell": {"a": 8.831, "c": 12.926}, "sites": [["Y", "3a", 0, 0, 0], ["Y", "3a", 0, 0, 0.3318], ["Co", "3a", 0, 0, 0.5668], ["Zn", "3a", 0, 0, 0.7625], ["Zn", "9b", 0.1613, 0.8387, 0.4959], ["Zn", "9b", 0.1641, 0.8359, 0.1484], ["Zn", "9b", 0.171, 0.829, 0.8447], ["Zn", "18c", 0.0428, 0.3759, 0.329]], "relaxed_in": "r²SCAN", "before_relaxation": {"source": "a calculated one from the Alexandria database", "space_group": "R3m", "cell": {"a": 8.93, "c": 13.086}, "sites": [["Y", "3a", 0, 0, 0], ["Y", "3a", 0, 0, 0.3348], ["Co", "3a", 0, 0, 0.5639], ["Zn", "3a", 0, 0, 0.7592], ["Zn", "9b", 0.1605, 0.8395, 0.4953], ["Zn", "9b", 0.1655, 0.8345, 0.1464], ["Zn", "9b", 0.1724, 0.8276, 0.8457], ["Zn", "18c", 0.0445, 0.3776, 0.3278]]}}, "notes_on_the_results": {"notes": ["The relaxed crystal is itself among the listed phases, one from Alexandria."]}, "run_times": {"relaxation_and_ground_state": ["The learned potential PET-OMat, first guess at the structure, which DFT may not use (19 atoms): 12 s on 4 vCPUs (AMD EPYC).", "r²SCAN single point, 2 runs (19 atoms): 32 s (112 k-points, light settings) and 51 s (32 k-points, spin-polarised) on 4 vCPUs (Intel Xeon).", "r²SCAN single point, 7 runs (spin-polarised): from 9 s (19 atoms, 112 k-points, light settings) to 89 s (19 atoms, 400 k-points) on 16 vCPUs, summing to 5.3 min.", "r²SCAN relaxation (19 atoms, 175 k-points, spin-polarised, 5 steps): 27 s on 16 vCPUs (AMD EPYC).", "r²SCAN single point with band energies (38 atoms, 200 k-points, bands at 60 k-points, spin-polarised): 1.7 min on 16 vCPUs (AMD EPYC).", "Together these used 2.1 vCPU-hours."]}}